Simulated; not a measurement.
{"formula": "ThS2", "space_group": "Fm-3m", "property": "band gap", "method": {"name": "HSE06, without phonons or spin–orbit coupling, but for the values that name the coupling", "program": "dft", "known_error": "In our tests on 150 semiconductors to which it gave 1 to 4 eV, HSE06 missed the measured gap by 0.3 eV on average, and was up to about 1 eV too narrow in ionic ones."}, "notes": ["HSE06's band edges were sought on its k-mesh, at points where the ground state's bands lie at or near their edges, and where its own levels pointed to a narrower gap. So a place that symmetry doesn't fix is usually taken from those bands, and is only rough.", "The change that spin–orbit coupling makes to the gap is from HSE06 made self-consistent with it.", "Coordinates of k are in the reciprocal axes of the conventional cell."], "values": {"band_gap_eV": 3.34, "gap_type": "indirect, but nearly direct", "valence_top_at": "near k = (0.44, 0.44, 0)", "conduction_bottom_at": "X", "least_direct_gap_eV": 3.36, "least_direct_gap_at": "X", "band_gap_with_spin_orbit_eV": 3.34, "least_direct_gap_with_spin_orbit_eV": 3.35}, "structure": {"cell": {"a": 6.68}, "sites": [["Th", "4a", 0, 0, 0], ["S", "8c", 0.25, 0.25, 0.25]], "relaxed_in": "r²SCAN", "starting_structure": "a calculated one from the Alexandria database"}, "ground_state": {"method": "r²SCAN", "program": "dft", "energy_above_hull_meV_per_atom": 0, "band_gap_eV": 2.93, "band_gap_with_spin_orbit_eV": 2.94, "magnetic_order": "none"}, "run_times": {"this_property": ["HSE06 single point with band energies, 2 runs (3 atoms): 5 s (4×4×4 k-mesh, bands at 1 k-point) and 6 s (5×5×5 k-mesh, bands at 8 k-points) on 16 vCPUs (Intel Xeon).", "HSE06+SOC single point with band energies (3 atoms, 4×4×4 k-mesh, bands at 1 k-point): 34 s on 16 vCPUs (Intel Xeon).", "Together these used 12 vCPU-minutes."]}}